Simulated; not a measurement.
{"formula": "SrZn3Sn2", "space_group": "C2/m", "property": "relaxed structure and formation energy", "method": {"name": "r²SCAN", "program": "dft", "known_error": "On alloys and other crystals with few anions or none in our tests, it missed measured formation enthalpies by 0.05 eV per atom and volumes by 1.5% on average. Its competing phases and elements may have used any of our builds. Put on one zero, their energies agreed within 0.13 meV per atom in nine of ten, but about one magnetic run in fifty ended in another state."}, "notes": ["A learned potential took the relaxation's first steps, and DFT finished it. No distortion of lower symmetry was looked for, except any that an order of spins or orbitals brings, so the crystal may be unstable against one.", "The values with spin–orbit coupling rest on a further run, with no atom moved. All the others leave it out.", "The hull is built from a list of measured and predicted phases of these elements, in the same method. Most of those were relaxed by a learned potential and then loosely by DFT, which in a few left the potential's cell as it was.", "The states at the Fermi level are averaged over about 0.1 eV.", "A label such as Zn1 counts that element's sites, in the structure's order.", "The formation energy is relative to fcc Sr (ferromagnetic in r²SCAN, unlike the real metal; the moments lower that metal by about 8 meV per Sr atom), hcp Zn and grey Sn.", "Our list of phases has no other structure of this formula, so none was compared.", "r²SCAN puts grey tin, the reference for Sn, about 0.1 eV per atom too far below white tin, the metal (against the real difference in Mehl et al., arXiv:2010.07168). So a metal's formation energy can be about 0.1 eV too high for each Sn atom, as our fit to measured intermetallics also finds, with a wide scatter. That changes its energy above the hull only where elemental Sn is a competing phase."], "caution": "Some of these results are doubtful; see the notes after them.", "values": {"formation_energy_eV_per_atom": -0.244, "energy_above_hull_meV_per_atom": 105, "cohesive_energy_eV_per_atom": 2.37, "band_gap_eV": 0.0, "states_at_fermi_level_per_eV_per_atom": 0.26, "unenhanced_sommerfeld_coefficient_mJ_per_K2_per_mol_of_atoms": 0.62, "density_g_per_cm3": 6.1, "volume_Å3_per_atom": 23.64, "magnetic_order": "none", "formation_energy_with_spin_orbit_eV_per_atom": -0.244, "band_gap_with_spin_orbit_eV": 0.0, "states_at_fermi_level_with_spin_orbit_per_eV_per_atom": 0.27, "dimensions_of_bonding": 3, "is_polar": false, "nearest_neighbours_Å": {"Zn–Zn": 2.45, "Zn–Sn": 2.66, "Sr–Zn": 3.39}, "neighbours": {"Sr": "8 Zn (6 at 3.39 to 3.53 and 2 at 3.96 to 4.05 Å) and 7 Sn at 3.47 to 3.64 Å", "Zn1": "3 Zn (1 at 2.45 and 2 at 3.03 Å), 3 Sn (2 at 2.75 and 1 at 2.83 Å) and 2 Sr at 3.50 and 3.96 Å [4 more Zn at 3.46 to 3.72 Å]", "Zn2": "3 Zn (1 at 2.68 and 2 at 3.03 Å), 4 Sn (2 at 2.70 and 2 at 2.91 Å) and 2 Sr at 3.47 Å", "Zn3": "3 Sn (1 at 2.66 and 2 at 2.70 Å), 1 Zn at 2.68 Å and 3 Sr (2 at 3.39 and 1 at 3.53 Å) [2 more Zn at 3.46 Å]", "Sn1": "6 Zn (3 at 2.70, 1 at 2.83 and 2 at 2.91 Å) and 3 Sr (2 at 3.47 and 1 at 3.64 Å)", "Sn2": "4 Zn (1 at 2.66, 1 at 2.70 and 2 at 2.75 Å), 1 Sn at 2.93 Å and 4 Sr (2 at 3.49 and 2 at 3.60 Å)"}, "lowest_mixture_of_other_formulas": [{"formula": "SrZn2Sn2", "space_group": "P2_1/m", "share_of_atoms": 0.756, "formation_energy_eV_per_atom": -0.401, "structure_is_from": "the Materials Project"}, {"formula": "Sr4Zn51", "space_group": "R-3", "share_of_atoms": 0.213, "formation_energy_eV_per_atom": -0.219, "structure_is_from": "the Materials Project"}, {"formula": "Sn", "share_of_atoms": 0.031}], "energy_above_that_mixture_meV_per_atom": 105}, "structure": {"cell": {"a": 17.223, "b": 4.556, "c": 7.756, "beta": 111.18}, "sites": [["Sr", "4i", 0.1414, 0, 0.08], ["Zn", "4i", 0.0439, 0, 0.4058], ["Zn", "4i", 0.336, 0, 0.5677], ["Zn", "4i", 0.361, 0, 0.2463], ["Sn", "4i", 0.2055, 0, 0.6819], ["Sn", "4i", 0.4951, 0, 0.8075]], "relaxed_in": "r²SCAN", "before_relaxation": {"source": "a calculated one from the Alexandria database", "space_group": "C2/m", "cell": {"a": 17.485, "b": 4.477, "c": 8.132, "beta": 114.68}, "sites": [["Sr", "4i", 0.1393, 0, 0.0598], ["Zn", "4i", 0.0455, 0, 0.4104], ["Zn", "4i", 0.3098, 0, 0.5379], ["Zn", "4i", 0.408, 0, 0.3504], ["Sn", "4i", 0.2041, 0, 0.7108], ["Sn", "4i", 0.48, 0, 0.8027]]}}, "notes_on_the_results": {"notes": ["The crystal's relaxation moved far from the starting structure.", "No lower state came from starting with parallel spins.", "Its electrons could fill whole bands, but these overlap the next by at least 0.72 eV."]}, "run_times": {"relaxation_and_ground_state": ["The learned potential PET-MAD, first guess at the structure, which DFT may not use (12 atoms): 16 s on 4 vCPUs (Intel Xeon).", "r²SCAN single point, 2 runs (12 atoms): 22 s (36 k-points, spin-polarised) and 22 s (135 k-points, light settings) on 4 vCPUs (Intel Xeon).", "r²SCAN single point, 3 runs (12 atoms): from 11 s to 23 s (both of those: 135 k-points, spin-polarised, light settings) on 16 vCPUs, summing to 51 s.", "r²SCAN relaxation (12 atoms, 160 k-points, 12 steps): 40 s on 16 vCPUs (Intel Xeon).", "r²SCAN single point with band energies, 3 runs (12 atoms, 160 k-points): from 8 s (bands at 70 k-points) to 35 s (bands at 241 k-points) on 16 vCPUs, summing to 52 s.", "r²SCAN single point with density of states (12 atoms, 80 k-points, 640-point k-mesh for the density of states): 12 s on 16 vCPUs (AMD EPYC).", "r²SCAN+SOC single point with density of states (12 atoms, 80 k-points, 640-point k-mesh for the density of states): 41 s on 16 vCPUs (AMD EPYC).", "Together these used 56 vCPU-minutes."]}}